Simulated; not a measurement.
{"material": "amorphous Hf₀.₉B₀.₁O₁.₉₅ on monolayer MoS₂", "family": "amorphous insulators on monolayer channels", "design": {"channel": "MoS2", "host": "Hf", "guest": "B", "share": 0.1, "nitrogen": 0}, "what": "one periodic stack of amorphous Hf₀.₉B₀.₁O₁.₉₅ and monolayer MoS₂, with two interfaces", "formula": "Hf34Mo12B4H8O78S24", "method": "A stack is periodic, with one perfect trigonal prismatic sheet of 12 formula units between the two faces of a film of the insulator. The film was melted and quenched alone by the learned potential PET-MAD, with every mass set to 25 u, and four hydrogens on each face, which extra anions balance (two H₂O in an oxide). Restraints kept it within 21 Å, the anions apart, and each hydrogen on an anion near its face. That potential, with D3's dispersion, laid the sheet on the film and set the stack's height. Then r²SCAN+rVV10 relaxed its atoms for up to about eight steps at Γ, and r²SCAN at one other k-point lined up the sheet and the film's middle by the potentials at their atoms. The insulator's edges are medians over 6 cells of the glass alone, which PET-MAD quenched and r²SCAN relaxed. They are from PBE0 with 1/ε∞ of exact exchange, in one snapshot of PET-MAD's zero-point and 300 K vibrations. The sheet is cut from the 2H crystal, as r²SCAN+rVV10 relaxes that. Its edges are the free sheet's in HSE06, each moved as spin–orbit coupling moves r²SCAN's. The code is our DFT code, but for the crystal, the spin–orbit shifts and the glass's ε∞, which are VASP's.", "check_against_measurements": {"summary": "This method failed its check, against 20 barriers for holes by photoemission on MoS₂ and WS₂ of one or more layers. A change of insulator was 1.31 eV off (root mean square), where 0.5 was allowed and predicting no change gives 1.28. The values were 1.0 eV off, and the worst, one each of TiO₂ and ZnO, 2.5 eV. Three changes of channel on silica were 0.95 eV off, against 0.57. Six conduction edges by internal photoemission were from 0.4 eV too low to 1.4 eV too high. These figures are from before hydrogen was tethered to the anions in the melt. The channel's gap, which the barrier for electrons subtracts, is unchecked, as are the density, the permittivity and the bonds.", "properties": {}}, "caveats": ["The barriers rest on the dipoles of the film's faces, which the potential and the assumed amount of hydrogen set, and the standard errors leave that out. The potential feels no long-range field, and nothing keeps a film unpolarised. So a stack's barriers are for the film's middle, between faces whose own can differ by 2 eV. An insulator that is grown on a sheet may meet it quite differently, and its screening of the sheet's gap isn't included.", "A stack has a gap if r²SCAN gives it over 0.3 eV at its one k-point. The others are averaged in, and the mean is unsound if they are the majority.", "By our own rule, a cell is partly crystallised if its cations' strongest Bragg peak is over half a perfect crystal's. Glassy ones have 0.15 to 0.4 of it, and some lie between.", "The hybrid's gaps of these glasses can miss those of real films by about 2 eV either way. Silica's is 9.9 eV against a measured 8.9 (Afanas'ev and Stesmans, 2000).", "The quick quench leaves defects in some films, such as molecules of water, or silicon with under four anions."], "against_photoemission": "This very pair wasn't compared. In the check's HfO₂ on multilayer MoS₂, the barrier for holes is 0.19 eV above the median of 2 series of measurements (whose values span 0.2 eV). This design may miss by another amount.", "this_stack": {"electron_barrier_ev": 2.296, "hole_barrier_ev": 1.882, "r2scan_gap_at_one_k_point_ev": 2.125}, "mean_of_all_stacks": {"electron_barrier_ev": 2.226, "hole_barrier_ev": 1.955, "percent_with_a_gap": 100.0}, "partly_crystallised": false, "strongest_bragg_peak_of_the_cations": 0.265, "closest_pair_across_without_hydrogen": {"atoms": "S–O", "angstrom": 3.22}, "hydrogens_on_no_anion": 0, "oxygens_with_two_or_more_hydrogens": 0, "quench_ps": 14.1, "structure_from_learned_potential": {"lattice_angstrom": [[11.0, 0.0, 0.0], [-5.5, 9.526, 0.0], [0.0, 0.0, 24.302]], "sites_fractional": [["Mo", 0.1655, 0.6769, 0.0586], ["S", 0.833, 0.3443, 0.9967], ["S", 0.8333, 0.3445, 0.1238], ["Mo", 0.3324, 0.0105, 0.0589], ["S", 0.9991, 0.6778, 0.9952], ["S", 0.9998, 0.6783, 0.1225], ["Mo", 0.1658, 0.1766, 0.0591], ["S", 0.8327, 0.8431, 0.9955], ["S", 0.8324, 0.8429, 0.1235], ["Mo", 0.3323, 0.5105, 0.059], ["S", 0.999, 0.1768, 0.9954], ["S", 0.0001, 0.1771, 0.1234], ["Mo", 0.4995, 0.8428, 0.0593], ["S", 0.1652, 0.5098, 0.9949], ["S", 0.1658, 0.5112, 0.1224], ["Mo", 0.4992, 0.3436, 0.059], ["S", 0.166, 0.0104, 0.9952], ["S", 0.1664, 0.0108, 0.1231], ["Mo", 0.6655, 0.6767, 0.0593], ["S", 0.3321, 0.3438, 0.9953], ["S", 0.3324, 0.3439, 0.123], ["Mo", 0.8329, 0.0097, 0.0597], ["S", 0.4994, 0.677, 0.9952], ["S", 0.4989, 0.6765, 0.1232], ["Mo", 0.6661, 0.1765, 0.0601], ["S", 0.3331, 0.8437, 0.9951], ["S", 0.3326, 0.8441, 0.122], ["Mo", 0.8326, 0.5111, 0.0595], ["S", 0.5006, 0.1769, 0.9954], ["S", 0.4986, 0.1772, 0.1233], ["Mo", 0.9996, 0.8442, 0.0592], ["S", 0.6662, 0.5106, 0.9952], ["S", 0.665, 0.5103, 0.1233], ["Mo", 0.9997, 0.3437, 0.0595], ["S", 0.6661, 0.01, 0.9959], ["S", 0.6659, 0.0094, 0.1238], ["O", 0.4823, 0.4079, 0.6271], ["O", 0.4862, 0.0925, 0.7929], ["O", 0.6786, 0.9577, 0.7894], ["Hf", 0.8346, 0.1357, 0.8276], ["Hf", 0.771, 0.8256, 0.8015], ["Hf", 0.6355, 0.9945, 0.4747], ["Hf", 0.4795, 0.6917, 0.4231], ["O", 0.6362, 0.4641, 0.3395], ["O", 0.0116, 0.6494, 0.2504], ["Hf", 0.068, 0.8846, 0.4971], ["O", 0.8252, 0.9838, 0.4813], ["O", 0.0837, 0.4273, 0.3721], ["O", 0.3735, 0.9659, 0.7002], ["Hf", 0.4295, 0.1317, 0.505], ["O", 0.0561, 0.504, 0.6119], ["Hf", 0.0684, 0.3936, 0.5416], ["O", 0.5044, 0.7802, 0.498], ["O", 0.1013, 0.8135, 0.6679], ["O", 0.831, 0.8476, 0.332], ["O", 0.7661, 0.616, 0.259], ["Hf", 0.2185, 0.3882, 0.4155], ["O", 0.208, 0.4696, 0.2513], ["Hf", 0.2225, 0.8028, 0.7429], ["Hf", 0.1777, 0.0841, 0.3873], ["O", 0.0249, 0.2986, 0.8218], ["O", 0.2408, 0.7134, 0.3483], ["O", 0.4762, 0.6412, 0.6027], ["Hf", 0.8335, 0.5164, 0.3086], ["O", 0.1731, 0.6298, 0.7009], ["O", 0.6686, 0.9916, 0.5619], ["Hf", 0.4027, 0.4625, 0.5494], ["O", 0.7773, 0.1776, 0.4234], ["O", 0.259, 0.5746, 0.5452], ["Hf", 0.6679, 0.6707, 0.3114], ["O", 0.2481, 0.0564, 0.4581], ["O", 0.8733, 0.7232, 0.5101], ["Hf", 0.3337, 0.6347, 0.2924], ["O", 0.6471, 0.0549, 0.6626], ["O", 0.0114, 0.0556, 0.6872], ["Hf", 0.4074, 0.6377, 0.763], ["B", 0.7905, 0.3548, 0.7658], ["Hf", 0.3096, 0.7721, 0.5132], ["O", 0.812, 0.9631, 0.8738], ["O", 0.2637, 0.6165, 0.4432], ["B", 0.1399, 0.345, 0.79], ["Hf", 0.6775, 0.469, 0.6064], ["Hf", 0.8773, 0.0204, 0.5598], ["O", 0.7773, 0.8701, 0.6195], ["O", 0.0736, 0.7598, 0.7945], ["O", 0.9424, 0.0453, 0.7806], ["O", 0.2581, 0.4655, 0.8001], ["O", 0.3125, 0.7999, 0.2524], ["B", 0.7474, 0.6106, 0.5036], ["O", 0.3392, 0.5115, 0.6956], ["Hf", 0.3078, 0.3107, 0.6756], ["Hf", 0.2757, 0.59, 0.6334], ["O", 0.0447, 0.1706, 0.3857], ["Hf", 0.3003, 0.9814, 0.6267], ["O", 0.3755, 0.8, 0.7842], ["O", 0.3654, 0.548, 0.3598], ["O", 0.4894, 0.1276, 0.5914], ["O", 0.7092, 0.3977, 0.7963], ["O", 0.1262, 0.7412, 0.4717], ["Hf", 0.0754, 0.594, 0.4116], ["Hf", 0.7606, 0.3477, 0.4664], ["O", 0.6261, 0.6487, 0.3968], ["O", 0.7656, 0.2152, 0.8841], ["O", 0.9792, 0.4476, 0.4817], ["O", 0.6295, 0.8926, 0.4013], ["Hf", 0.6984, 0.1901, 0.5972], ["O", 0.2281, 0.3805, 0.6046], ["O", 0.4139, 0.2722, 0.873], ["O", 0.9949, 0.6795, 0.355], ["Hf", 0.8885, 0.2753, 0.3543], ["O", 0.8213, 0.7128, 0.8499], ["O", 0.4227, 0.4995, 0.4625], ["O", 0.7636, 0.2211, 0.7619], ["Hf", 0.9332, 0.8543, 0.663], ["O", 0.5783, 0.665, 0.7944], ["O", 0.9067, 0.2153, 0.5758], ["O", 0.9991, 0.9257, 0.4234], ["B", 0.0228, 0.1146, 0.7371], ["Hf", 0.5591, 0.9997, 0.7408], ["O", 0.5086, 0.7969, 0.7003], ["O", 0.2585, 0.1253, 0.6442], ["O", 0.1551, 0.3171, 0.4917], ["O", 0.4139, 0.306, 0.7402], ["O", 0.2502, 0.927, 0.5453], ["O", 0.8334, 0.3429, 0.2893], ["O", 0.9106, 0.4765, 0.7481], ["O", 0.8557, 0.4342, 0.3895], ["Hf", 0.8977, 0.6022, 0.8214], ["Hf", 0.1547, 0.7989, 0.3026], ["Hf", 0.5755, 0.8429, 0.6236], ["O", 0.5505, 0.2597, 0.4374], ["Hf", 0.8491, 0.9715, 0.3922], ["Hf", 0.5372, 0.4282, 0.4114], ["O", 0.7676, 0.368, 0.6518], ["O", 0.4107, 0.2939, 0.5269], ["O", 0.432, 0.9525, 0.4691], ["Hf", 0.4953, 0.2687, 0.8031], ["O", 0.8444, 0.7819, 0.7326], ["O", 0.8451, 0.6358, 0.6381], ["O", 0.3646, 0.806, 0.6018], ["O", 0.6415, 0.5739, 0.5428], ["O", 0.3267, 0.2923, 0.3886], ["O", 0.1308, 0.2586, 0.7423], ["O", 0.5318, 0.7105, 0.2744], ["O", 0.2023, 0.9893, 0.3235], ["O", 0.6451, 0.1669, 0.5108], ["O", 0.7507, 0.3909, 0.5505], ["O", 0.825, 0.0808, 0.3221], ["O", 0.7201, 0.5173, 0.4608], ["O", 0.9407, 0.5175, 0.8816], ["Hf", 0.9623, 0.5529, 0.669], ["O", 0.0254, 0.9688, 0.5652], ["H", 0.3249, 0.8174, 0.2131], ["H", 0.1543, 0.4474, 0.218], ["H", 0.96, 0.6663, 0.2221], ["H", 0.7497, 0.0238, 0.2974], ["H", 0.8917, 0.4181, 0.8903], ["H", 0.3779, 0.3201, 0.8945], ["H", 0.6798, 0.175, 0.9046], ["H", 0.8666, 0.9593, 0.9039]]}, "structure_after_r2scan": {"lattice_angstrom": [[11.0, 0.0, 0.0], [-5.5, 9.526, 0.0], [0.0, 0.0, 24.302]], "sites_fractional": [["Mo", 0.1082, 0.6892, 0.0621], ["S", 0.7746, 0.3573, 0.9991], ["S", 0.7756, 0.3572, 0.1274], ["Mo", 0.2756, 0.0239, 0.0625], ["S", 0.9413, 0.6902, 0.9984], ["S", 0.9422, 0.6899, 0.1265], ["Mo", 0.1091, 0.1902, 0.0629], ["S", 0.7752, 0.8561, 0.9993], ["S", 0.7755, 0.8565, 0.1276], ["Mo", 0.2751, 0.523, 0.0627], ["S", 0.9424, 0.1897, 0.9988], ["S", 0.9426, 0.1907, 0.1273], ["Mo", 0.4421, 0.8563, 0.0626], ["S", 0.1086, 0.5226, 0.9981], ["S", 0.1085, 0.5234, 0.1267], ["Mo", 0.4423, 0.3567, 0.0627], ["S", 0.1084, 0.0234, 0.9984], ["S", 0.1094, 0.0239, 0.1272], ["Mo", 0.6085, 0.6896, 0.0632], ["S", 0.2755, 0.3565, 0.9983], ["S", 0.2759, 0.3569, 0.1269], ["Mo", 0.7758, 0.0234, 0.0632], ["S", 0.4423, 0.6896, 0.9985], ["S", 0.4412, 0.6894, 0.1272], ["Mo", 0.6086, 0.1901, 0.0633], ["S", 0.2755, 0.8567, 0.9981], ["S", 0.2746, 0.8564, 0.1262], ["Mo", 0.7747, 0.5234, 0.063], ["S", 0.4428, 0.1901, 0.9985], ["S", 0.4417, 0.1901, 0.1272], ["Mo", 0.9423, 0.857, 0.0631], ["S", 0.6087, 0.5236, 0.9984], ["S", 0.6081, 0.5229, 0.1274], ["Mo", 0.942, 0.3568, 0.0627], ["S", 0.6094, 0.0236, 0.9988], ["S", 0.6084, 0.0228, 0.1273], ["O", 0.4956, 0.4011, 0.6241], ["O", 0.5018, 0.0915, 0.7914], ["O", 0.6962, 0.9576, 0.7884], ["Hf", 0.8535, 0.137, 0.8258], ["Hf", 0.7893, 0.8262, 0.8], ["Hf", 0.653, 0.9902, 0.474], ["Hf", 0.4963, 0.6873, 0.422], ["O", 0.6551, 0.4581, 0.3395], ["O", 0.0329, 0.6434, 0.2489], ["Hf", 0.0845, 0.8797, 0.4962], ["O", 0.8415, 0.9787, 0.4808], ["O", 0.1012, 0.422, 0.372], ["O", 0.3885, 0.9584, 0.6994], ["Hf", 0.4469, 0.1272, 0.5036], ["O", 0.0727, 0.5018, 0.6104], ["Hf", 0.0847, 0.3889, 0.5413], ["O", 0.5214, 0.7754, 0.4969], ["O", 0.1155, 0.8049, 0.6672], ["O", 0.8444, 0.8407, 0.3311], ["O", 0.7826, 0.6082, 0.2579], ["Hf", 0.2361, 0.3829, 0.4147], ["O", 0.2209, 0.4723, 0.2464], ["Hf", 0.2377, 0.7964, 0.7427], ["Hf", 0.1938, 0.0786, 0.3865], ["O", 0.0447, 0.2985, 0.8188], ["O", 0.2578, 0.7081, 0.347], ["O", 0.4923, 0.6368, 0.6017], ["Hf", 0.8517, 0.5106, 0.3077], ["O", 0.1893, 0.6234, 0.7007], ["O", 0.6848, 0.9867, 0.5612], ["Hf", 0.4187, 0.458, 0.5478], ["O", 0.7944, 0.1722, 0.4231], ["O", 0.2755, 0.5697, 0.5441], ["Hf", 0.6832, 0.6625, 0.31], ["O", 0.2649, 0.05, 0.4569], ["O", 0.8895, 0.7183, 0.5095], ["Hf", 0.3496, 0.6302, 0.2909], ["O", 0.663, 0.0517, 0.662], ["O", 0.0257, 0.0534, 0.6845], ["Hf", 0.4249, 0.6335, 0.7614], ["B", 0.8075, 0.3567, 0.7653], ["Hf", 0.3256, 0.7666, 0.5121], ["O", 0.8324, 0.9655, 0.872], ["O", 0.2814, 0.6152, 0.4422], ["B", 0.161, 0.3405, 0.7881], ["Hf", 0.6931, 0.4649, 0.6057], ["Hf", 0.8925, 0.0147, 0.5593], ["O", 0.7932, 0.8645, 0.619], ["O", 0.0931, 0.7548, 0.7962], ["O", 0.9585, 0.0441, 0.7783], ["O", 0.2825, 0.4571, 0.7995], ["O", 0.337, 0.8012, 0.253], ["B", 0.7638, 0.6052, 0.5026], ["O", 0.3569, 0.5073, 0.6941], ["Hf", 0.3233, 0.3054, 0.6732], ["Hf", 0.2919, 0.5856, 0.6326], ["O", 0.0611, 0.1655, 0.3846], ["Hf", 0.3186, 0.976, 0.6256], ["O", 0.3916, 0.7944, 0.7833], ["O", 0.3802, 0.5431, 0.3587], ["O", 0.5055, 0.1215, 0.5899], ["O", 0.7256, 0.3984, 0.7962], ["O", 0.1407, 0.7351, 0.4709], ["Hf", 0.0933, 0.5899, 0.4106], ["Hf", 0.7782, 0.3427, 0.4657], ["O", 0.6411, 0.6417, 0.3955], ["O", 0.7911, 0.2167, 0.8853], ["O", 0.9965, 0.4432, 0.4811], ["O", 0.6464, 0.8876, 0.4004], ["Hf", 0.7157, 0.1865, 0.5968], ["O", 0.2435, 0.3759, 0.6035], ["O", 0.4197, 0.2813, 0.867], ["O", 0.0128, 0.6741, 0.3532], ["Hf", 0.9068, 0.27, 0.3542], ["O", 0.84, 0.7163, 0.8493], ["O", 0.4392, 0.4953, 0.4611], ["O", 0.782, 0.2234, 0.7617], ["Hf", 0.9502, 0.8498, 0.6617], ["O", 0.5976, 0.6644, 0.7917], ["O", 0.9224, 0.2107, 0.5751], ["O", 0.0157, 0.9212, 0.4227], ["B", 0.0392, 0.112, 0.7346], ["Hf", 0.5738, 0.9957, 0.7401], ["O", 0.5249, 0.7922, 0.6993], ["O", 0.2732, 0.1172, 0.644], ["O", 0.1732, 0.3141, 0.4912], ["O", 0.4385, 0.3052, 0.7358], ["O", 0.2647, 0.9199, 0.5444], ["O", 0.8605, 0.3419, 0.2878], ["O", 0.9261, 0.4784, 0.7471], ["O", 0.8729, 0.4283, 0.3884], ["Hf", 0.9128, 0.6022, 0.8219], ["Hf", 0.173, 0.7949, 0.3012], ["Hf", 0.5919, 0.8377, 0.6226], ["O", 0.5691, 0.2535, 0.436], ["Hf", 0.8652, 0.9652, 0.3914], ["Hf", 0.5538, 0.4216, 0.411], ["O", 0.7848, 0.3654, 0.6507], ["O", 0.4281, 0.2901, 0.5237], ["O", 0.449, 0.9475, 0.4686], ["Hf", 0.512, 0.2686, 0.8007], ["O", 0.866, 0.7807, 0.7323], ["O", 0.8594, 0.6323, 0.6375], ["O", 0.3802, 0.8008, 0.6007], ["O", 0.6571, 0.5683, 0.5415], ["O", 0.3437, 0.2865, 0.3881], ["O", 0.1507, 0.2542, 0.7405], ["O", 0.5458, 0.6995, 0.2723], ["O", 0.2192, 0.9831, 0.3235], ["O", 0.6628, 0.1625, 0.5102], ["O", 0.7653, 0.3862, 0.5494], ["O", 0.8403, 0.0756, 0.3219], ["O", 0.7372, 0.512, 0.4598], ["O", 0.9456, 0.5169, 0.8848], ["Hf", 0.9805, 0.5524, 0.6676], ["O", 0.0416, 0.965, 0.5642], ["H", 0.3519, 0.8224, 0.2142], ["H", 0.1267, 0.4407, 0.234], ["H", 0.9849, 0.6559, 0.2178], ["H", 0.7659, 0.0173, 0.297], ["H", 0.9023, 0.4165, 0.8919], ["H", 0.3732, 0.3344, 0.8734], ["H", 0.7151, 0.1684, 0.9109], ["H", 0.8892, 0.9608, 0.901]]}, "definitions": "The barrier for holes is the channel's valence edge less the insulator's, and that for electrons is the insulator's conduction edge less the channel's. By our own rule, the glass's valence edge passes over one filled level for every 20 anions, which in oxides usually puts it 0.2 to 0.7 eV under the highest, and with nitrogen can put it further. Its conduction edge passes over up to as many empty levels that are spread over fewer than ten atoms.", "run_times": ["r²SCAN and HSE06 on the channel in our DFT code, 2 runs (3 to 12 atoms): 8 to 30 s each on 16 vCPUs (AMD EPYC, Intel Xeon).", "melt, quench and vibrations of the glass with PET-MAD, 6 runs (103 atoms): 1,745 to 2,161 s each on 4 vCPUs (AMD EPYC).", "r²SCAN relaxation of the glass in our DFT code, 6 runs (103 atoms): 133 to 695 s each on 16 vCPUs (AMD EPYC, Intel Xeon).", "levels of the glass in our DFT code, once with HSE06 and twice with dielectric-dependent PBE0, 6 runs (103 atoms): 471 to 980 s each on 16 vCPUs (AMD EPYC).", "melt and quench of the film with PET-MAD, 16 runs (124 atoms): 748 to 2,413 s each on 4 vCPUs (AMD EPYC, Intel Xeon).", "relaxation of the sheet on the film with PET-MAD and D3, 16 runs (160 atoms): 231 to 644 s each on 4 vCPUs (AMD EPYC, Intel Xeon).", "r²SCAN+rVV10 relaxation of the stack in our DFT code, 15 runs (160 atoms): 90 to 228 s each on 16 vCPUs (AMD EPYC, Intel Xeon).", "r²SCAN+rVV10 relaxation of the stack in our DFT code, with no result as it stopped with an error, 2 runs: 203 s each on 16 vCPUs (Intel Xeon)."]}